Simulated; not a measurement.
{"formula": "Rh6CuIn5", "space_group": "Cmmm", "property": "plasma frequency and Fermi velocity", "method": {"name": "r²SCAN", "program": "The DFT code and BoltzTraP2 26.3.1", "known_error": "In our tests on 28 metals, its plasma frequencies missed the measured ones by 13% in the median and were mostly too high, most of all in the magnets Fe and FeSn, at 1.7 and 2.6 times the measured."}, "notes": ["BoltzTraP2 interpolated the bands from 478 irreducible k-points. The sums over the Fermi surface are at 300 K, without spin–orbit coupling. The plasma frequency is Drude's, unscreened. All electrons are taken to have one mean free path λ, which isn't calculated. Correlations that make electrons heavier are left out."], "values": {"plasma_frequency_eV": 4.12, "rms_fermi_velocity_1e5_m_per_s": 7.35, "resistivity_times_mean_free_path_1e-16_ohm_m2": 23.3, "lowest_plasma_frequency_eV": 4.1, "highest_plasma_frequency_eV": 4.14, "resistivity_times_mean_free_path_along_best_axis_1e-16_ohm_m2": 22.2, "resistivity_times_mean_free_path_along_worst_axis_1e-16_ohm_m2": 24.0}, "structure": {"cell": {"a": 4.473, "b": 13.418, "c": 6.326}, "sites": [["Rh", "4k", 0, 0, 0.2487], ["Rh", "8n", 0, 0.3343, 0.2459], ["Cu", "2b", 0.5, 0, 0], ["In", "2c", 0.5, 0, 0.5], ["In", "4i", 0, 0.1619, 0], ["In", "4j", 0, 0.1674, 0.5]], "relaxed_in": "r²SCAN", "starting_structure": "a calculated one from the Alexandria database"}, "ground_state": {"method": "r²SCAN", "program": "dft", "energy_above_hull_meV_per_atom": 0, "magnetic_order": "none"}, "notes_on_the_results": {"notes": ["The plasma frequency is 4.14 eV along b, 4.12 along a and 4.10 along c, with a root mean square of 4.12. On their own k-mesh, these sums have 0.19 states per eV and atom at the Fermi level.", "The resistivity times λ is 22.2 × 10⁻¹⁶ Ω m² along a, 23.7 along b and 24.0 along c, with a harmonic mean of 23.3."]}, "run_times": {"this_property": ["r²SCAN single point with band energies, 5 runs (12 atoms, 216 k-points): from 16 s (bands at 83 k-points) to 21 s (bands at 320 k-points) on 16 vCPUs, summing to 93 s.", "BoltzTraP2, band interpolation and Boltzmann transport, 3 runs (12 atoms, 7 bands): from 7 s (83 irreducible k-points) to 9 s (478 irreducible k-points) on 4 vCPUs (AMD EPYC), summing to 24 s.", "Together these used 26 vCPU-minutes."]}}